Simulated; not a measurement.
{"conductor": "NiAl (CsCl type)", "space_group": "Pm-3m (221)", "shape": "a free-standing (110) film", "atoms_in_the_bare_cut's_repeat": "Al15Ni15", "cover_on_the_upper_face": "N", "nominal_thickness_nm_at_r²SCAN's_lattice": 3.04, "series": ["The (110) films of NiAl (CsCl type), with N on the upper face", "Covers on the 3.04 nm (110) film of NiAl (CsCl type)"], "about": "The ballistic conductance counts the channels that are open along the current, with the atoms at rest. It's the most that this perfect periodic structure could pass, with ideal contacts, and isn't a resistivity: a real line conducts far less once it's longer than a mean free path, and roughness can scatter its surface's states most.", "method": "Plane-wave PAW DFT in VASP, in r²SCAN, PBEsol and RPBE, at 450 eV, with the datasets N, Al and Ni, about 13 Å of vacuum and no dipole correction. The structure is r²SCAN's, and in PBEsol and RPBE it's scaled evenly to that method's own bulk volume, without being relaxed again. The self-consistent run, which gives the work function, has a Gaussian smearing of 0.06 eV, and k-points that span 60 Å or more. In its fixed potential we took the bands and their slopes at 192 k-points in r²SCAN. Our own script then continued each level linearly across its cell of that mesh, found the chemical potential at 300 K, and averaged the number of open channels over the electrons' energies. The bulk's values are calculated likewise, along the same direction. The nominal thickness is that of a layer that holds the conductor's atoms at the bulk's mean volume for an atom. The adsorption energy is over the bare film and half of a molecule of N2, at 0 K and with no zero-point energy, so a negative one binds. 1 fΩ m² is 10⁻¹⁵ Ω m², and one quantum is 77.5 µS.", "structure_found_by": "It's a flat cut through the crystal. It keeps r²SCAN's bulk lattice along its plane, in the shortest repeat. PBEsol relaxed all its atoms, both as cut and from a shaken start with no symmetry. The shaken one ended no lower, to within 9 meV, so r²SCAN then relaxed the other. Longer repeats and other packings weren't searched, so it needn't be the lowest form, and a real film might reconstruct or break up. One N atom in each repeat was then set on the upper face at 6 places in turn, and the whole film was shaken and relaxed in PBEsol. Those ended up to 0.39 eV apart, and r²SCAN relaxed the lowest, in any symmetry that it nearly had and that cost it no energy. Other coverages, other orders and starts beneath the face weren't tried. The cover has one atom in each repeat of the bare film, or 8.6 per nm². It's perfectly ordered, so it changes the bands but scatters nothing. Its atoms lie 2.9 Å apart, in rows that are 4.0 Å apart and run at 0° to [001] and 90° to [1-10]. r²SCAN's relaxation has 0.1 eV of smearing, and k-points that span 40 Å or more. With those it also tried a start with parallel moments and one with mixed signs. No moment of 0.1 μB stayed that lowers the cell by 3 meV, so the final runs start with no spin.", "tests": "Our sums gave free electrons' exact conductance within 1% in one, two and three dimensions, but they can miscount at a node or a small gap, usually upwards, unless the mesh there is very fine. Several metals' bulk conductances are within about 1% of those that a second code, our DFT code, gave by another method, and CoSi's and CuAl2's within 3%. A finer mesh moved most tested bulks' by at most about 1%. In seven films, of Cu, Ru, Mo, NiAl, MoP, CoSi and NbAs, a cutoff of 600 eV, 5 Å more vacuum, denser k-points or a finer mesh for the bands moved r²SCAN's conductance by at most 1.1%, its excess energy by 0.4% and its work function by 0.03 eV (0.7%). ", "lab_check": "The conductance hasn't been checked against measurements. The work functions missed our check, on 24 clean faces of ten elements, in films of 1.5 nm or more, against Derry, Kern and Worth's recommended values (as arXiv:1902.07811 quotes them). On average r²SCAN's were 0.28 eV (5.9%) off, PBEsol's 0.20 eV (4.2%) and RPBE's 0.41 eV (8.7%), mostly too low, where our mark was 5%. Their changes between faces were 38 to 43% off, against a mark of 35%, though about 89% had the right sign.", "results": {"r²SCAN": {"ballistic_conductance_along": {"[001]": {"in_quanta_of_2e2_over_h_per_nm_of_width": 31.6, "per_area_of_the_cross_section_per_fOhm_m2": 0.806, "the_bulk's_per_fOhm_m2": 0.988, "over_the_bulk's": 0.816, "over_the_bare_film's": 0.855, "quanta_with_the_chemical_potential_shifted_by_eV": {"-0.2": 32.9, "-0.1": 32.8, "+0.1": 30.6, "+0.2": 29.4}, "conductivity_over_the_bulk's_if_all_states_had_one_lifetime": 0.642}, "[1-10]": {"in_quanta_of_2e2_over_h_per_nm_of_width": 23.6, "per_area_of_the_cross_section_per_fOhm_m2": 0.602, "the_bulk's_per_fOhm_m2": 1.03, "over_the_bulk's": 0.585, "over_the_bare_film's": 0.673, "quanta_with_the_chemical_potential_shifted_by_eV": {"-0.2": 23.4, "-0.1": 24.1, "+0.1": 24.6, "+0.2": 24.5}, "conductivity_over_the_bulk's_if_all_states_had_one_lifetime": 0.414}}, "density_of_states_at_the_chemical_potential_per_eV_and_atom_of_the_conductor": 0.401, "the_bulk's_density_of_states": 0.391, "mean_of_the_two_faces'_work_functions_eV": 5.35, "adsorption_energy_eV_per_atom": 0.35}, "PBEsol": {"lengths_scaled_by": 1.0003, "ballistic_conductance_along": {"[001]": {"in_quanta_of_2e2_over_h_per_nm_of_width": 31.3, "per_area_of_the_cross_section_per_fOhm_m2": 0.798, "the_bulk's_per_fOhm_m2": 0.995, "over_the_bulk's": 0.802, "over_the_bare_film's": 0.834, "quanta_with_the_chemical_potential_shifted_by_eV": {"-0.2": 33.0, "-0.1": 33.4, "+0.1": 30.4, "+0.2": 28.8}, "conductivity_over_the_bulk's_if_all_states_had_one_lifetime": 0.626}, "[1-10]": {"in_quanta_of_2e2_over_h_per_nm_of_width": 23.9, "per_area_of_the_cross_section_per_fOhm_m2": 0.609, "the_bulk's_per_fOhm_m2": 1.03, "over_the_bulk's": 0.59, "over_the_bare_film's": 0.671, "quanta_with_the_chemical_potential_shifted_by_eV": {"-0.2": 24.1, "-0.1": 24.3, "+0.1": 24.7, "+0.2": 24.6}, "conductivity_over_the_bulk's_if_all_states_had_one_lifetime": 0.417}}, "density_of_states_at_the_chemical_potential_per_eV_and_atom_of_the_conductor": 0.41, "the_bulk's_density_of_states": 0.401, "mean_of_the_two_faces'_work_functions_eV": 5.34, "adsorption_energy_eV_per_atom": 0.34}, "RPBE": {"lengths_scaled_by": 1.0186, "ballistic_conductance_along": {"[001]": {"in_quanta_of_2e2_over_h_per_nm_of_width": 31.3, "per_area_of_the_cross_section_per_fOhm_m2": 0.785, "the_bulk's_per_fOhm_m2": 0.966, "over_the_bulk's": 0.813, "over_the_bare_film's": 0.848, "quanta_with_the_chemical_potential_shifted_by_eV": {"-0.2": 32.8, "-0.1": 33.2, "+0.1": 30.7, "+0.2": 29.4}, "conductivity_over_the_bulk's_if_all_states_had_one_lifetime": 0.641}, "[1-10]": {"in_quanta_of_2e2_over_h_per_nm_of_width": 23.5, "per_area_of_the_cross_section_per_fOhm_m2": 0.59, "the_bulk's_per_fOhm_m2": 0.997, "over_the_bulk's": 0.592, "over_the_bare_film's": 0.667, "quanta_with_the_chemical_potential_shifted_by_eV": {"-0.2": 23.7, "-0.1": 24.2, "+0.1": 24.3, "+0.2": 24.9}, "conductivity_over_the_bulk's_if_all_states_had_one_lifetime": 0.421}}, "density_of_states_at_the_chemical_potential_per_eV_and_atom_of_the_conductor": 0.443, "the_bulk's_density_of_states": 0.425, "mean_of_the_two_faces'_work_functions_eV": 5.15, "adsorption_energy_eV_per_atom": 0.65}}, "agreement_on_the_conductance_per_area": {"[001]": {"range_across_methods_as_percent_of_their_mean": 3, "it_is": "below the bulk's in every method"}, "[1-10]": {"range_across_methods_as_percent_of_their_mean": 3, "it_is": "below the bulk's in every method"}}, "inside_the_film": {"about": "In r²SCAN. The shares of the conductance along [001] weigh each state by its projections on the atoms' spheres, which favour d orbitals.", "layers": 15, "spacings_of_the_top_layers_in_the_bulk_and_here_A": [[2.023, 2.111], [2.023, 2.033], [2.023, 2.023]], "the_cover": {"atoms_per_nm2": 8.6, "height_over_the_conductor's_highest_atom_A": 0.62, "bonds_within_1.25_times_its_shortest_A": {"Al": [1.78, 1.78], "Ni": [1.79]}, "percent_of_the_conductance": 2.5}, "percent_of_the_conductance_by_layer_from_the_top": [["AlNi", 6.7], ["AlNi", 6.0], ["AlNi", 5.8], ["AlNi", 6.0], ["AlNi", 6.3], ["AlNi", 6.5], ["AlNi", 6.4], ["AlNi", 6.3], ["AlNi", 6.6], ["AlNi", 6.5], ["AlNi", 6.1], ["AlNi", 6.5], ["AlNi", 7.0], ["AlNi", 7.1], ["AlNi", 7.7]], "surface_states": {"about": "States with over three quarters of their weight within 5 Å of the outermost atoms. We haven't tested which of them are topological.", "percent_of_the_conductance": 5, "percent_of_the_atoms_that_lie_there": 35}}, "structure_in_r²SCAN": {"repeat_A": [[2.8616, 0.0, 0.0], [0.0, 4.0469, 0.0]], "currents'_directions": {"[001]": [1.0, 0.0, 0.0], "[1-10]": [0.0, 1.0, 0.0]}, "atoms_A": [["Al", 1.428, 2.03, 7.416], ["Ni", -0.003, 0.007, 7.589], ["Al", 1.428, 0.008, 9.503], ["Ni", -0.003, 2.032, 9.533], ["Al", 1.428, 2.03, 11.54], ["Ni", -0.003, 0.007, 11.522], ["Al", 1.428, 0.005, 13.56], ["Ni", -0.003, 2.027, 13.559], ["Al", 1.428, 2.029, 15.583], ["Ni", -0.003, 0.005, 15.59], ["Al", 1.428, 0.006, 17.611], ["Ni", -0.003, 2.029, 17.607], ["Al", 1.428, 2.031, 19.633], ["Ni", -0.003, 0.008, 19.634], ["Al", 1.428, 0.005, 21.657], ["Ni", -0.003, 2.03, 21.659], ["Al", 1.428, 2.021, 23.685], ["Ni", -0.003, -0.005, 23.677], ["Al", 1.428, -0.003, 25.704], ["Ni", -0.003, 2.02, 25.711], ["Al", 1.428, 2.017, 27.732], ["Ni", -0.003, 0.003, 27.732], ["Al", 1.428, -0.049, 29.748], ["Ni", -0.003, 1.97, 29.763], ["Al", 1.428, 1.955, 31.81], ["Ni", -0.003, -0.099, 31.747], ["Al", 1.428, 0.004, 33.739], ["Ni", -0.003, 2.013, 33.884], ["Al", 1.428, 1.851, 36.232], ["Ni", -0.003, -0.033, 35.613], ["N", -0.003, 2.719, 36.847]]}, "notes_on_the_results": {"doubts": ["In r²SCAN the cover is unstable to its molecules at this coverage."]}, "run_times": ["r²SCAN relaxation of a bulk crystal, in VASP, 2 runs (2 atoms): 11 to 27 s each on 16 vCPUs (AMD EPYC).", "r²SCAN bands of a bulk crystal, in VASP (2 atoms): 209 s on 16 vCPUs (AMD EPYC).", "PBEsol relaxation of a bulk crystal, in VASP, 2 runs (2 atoms): 7 to 8 s each on 16 vCPUs (AMD EPYC).", "PBEsol bands of a bulk crystal, in VASP (2 atoms): 84 s on 16 vCPUs (AMD EPYC).", "RPBE relaxation of a bulk crystal, in VASP, 2 runs (2 atoms): 8 to 10 s each on 16 vCPUs (AMD EPYC).", "RPBE bands of a bulk crystal, in VASP (2 atoms): 85 s on 16 vCPUs (AMD EPYC).", "PBEsol relaxation of a film, in VASP, 9 runs (30 to 31 atoms): 207 to 2,675 s each on 32 vCPUs (AMD EPYC, Intel Xeon).", "r²SCAN relaxation of a film, in VASP, 2 runs (30 to 31 atoms): 1,059 to 1,317 s each on 32 vCPUs (Intel Xeon).", "r²SCAN single point of a film, in VASP, 5 runs (30 to 31 atoms): 1,281 to 2,668 s each on 32 vCPUs (AMD EPYC, Intel Xeon).", "r²SCAN bands of a film, in VASP, 2 runs (30 to 31 atoms): 2,099 to 5,536 s each on 32 vCPUs (AMD EPYC).", "r²SCAN single point of a bulk crystal, in VASP (2 atoms): 75 s on 16 vCPUs (AMD EPYC).", "PBEsol bands of a film, in VASP, 2 runs (30 to 31 atoms): 1,813 to 2,040 s each on 32 vCPUs (AMD EPYC).", "PBEsol single point of a bulk crystal, in VASP (2 atoms): 38 s on 16 vCPUs (AMD EPYC).", "RPBE bands of a film, in VASP, 2 runs (30 to 31 atoms): 1,051 to 2,313 s each on 32 vCPUs (AMD EPYC).", "RPBE single point of a bulk crystal, in VASP (2 atoms): 42 s on 16 vCPUs (AMD EPYC).", "PBEsol relaxation of a film, in VASP, which ended unfinished, 3 runs (31 atoms): 3,968 to 6,454 s each on 32 vCPUs (AMD EPYC, Intel Xeon).", "r²SCAN relaxation of a molecule, in VASP, 2 runs (2 atoms): 21 to 35 s each on 16 vCPUs (AMD EPYC).", "r²SCAN single point of a molecule, in VASP (2 atoms): 20 s on 16 vCPUs (AMD EPYC).", "PBEsol single point of a film, in VASP (30 atoms): 579 s on 32 vCPUs (Intel Xeon).", "PBEsol relaxation of a molecule, in VASP, 2 runs (2 atoms): 8 to 25 s each on 16 vCPUs (AMD EPYC, Intel Xeon).", "PBEsol single point of a molecule, in VASP (2 atoms): 11 s on 16 vCPUs (AMD EPYC).", "RPBE single point of a film, in VASP (30 atoms): 451 s on 32 vCPUs (Intel Xeon).", "RPBE relaxation of a molecule, in VASP, 2 runs (2 atoms): 7 to 18 s each on 16 vCPUs (AMD EPYC, Intel Xeon).", "RPBE single point of a molecule, in VASP (2 atoms): 19 s on 16 vCPUs (AMD EPYC)."]}